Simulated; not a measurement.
{"subject": "Diffusion of one Au adatom on monolayer h-BN under 1.5% of biaxial tension", "series": ["Adatoms on monolayer h-BN under 1.5% of biaxial tension, in which the adatom changes", "Au adatoms on monolayer h-BN, under strain, in which the biaxial strain changes"], "substrate": "The cell has B₂₅N₂₅ and one adatom, in 12.68 × 12.68 Å at 60°, and is 15.5 Å high. The sheet is free-standing, with no atom held, and its unstrained r²SCAN+rVV10 lattice constant is 2.499 Å. The clean slab was relaxed in each semilocal method, also from one random shake, which found nothing lower by over 0.02 eV.", "method": {"r²SCAN+rVV10": "Plane-wave PAW in the DFT code, with a cutoff of 510 eV (the middle of a smooth one), 2 × 2 k-points centred on Γ, Gaussian smearing of 0.01 eV extrapolated to zero, and a dipole correction. Spin is collinear, with a free moment. Each site and saddle is converged to 0.03 eV/Å on DFT's own forces, and each saddle's DFT curvature along its path is negative or nearly zero, unless a doubt says otherwise. Forces had an SCF tolerance of 1e-6 eV an atom, which is looser than the default. Each energy had the default, and the program's search for lower electronic states.", "rev-vdW-DF2": "Converged in the same way at its own lattice constant (+0.4%), with a cutoff of 510 eV. Its points began at r²SCAN+rVV10's, and it had no search of its own for other sites or paths.", "PBEsol": "Converged in the same way at its own lattice constant (+0.2%), with a cutoff of 510 eV. Its points began at r²SCAN+rVV10's, and it had no search of its own for other sites or paths.", "HSE06+D3(BJ)": "Single points on r²SCAN+rVV10's structures, at 510 eV, with the search for lower electronic states. D3 has its published weights, under which its coefficients can jump along a path, so the barriers are HSE06's without it. Only each route's highest saddle was repeated.", "search": "The learned potential PET-MAD-S v1.6.0 and then PET-OMAD-S v1.0.0, corrected to this case's 17 r²SCAN+rVV10 points, proposed the structures. From 6 unlike places it found 1 site and traced 1 path between sites. Exchange with the surface's atoms isn't covered. Every energy here is DFT's, but which sites a saddle joins, and the stability of each point in other directions, rest on that corrected potential.", "left_out": "The energies have no zero-point or thermal part, and no spin–orbit coupling. The cell is neutral, and the surface has no defects but those named."}, "known_errors": ["Against 87 measured barriers on flat faces, mostly of metals, r²SCAN+rVV10's median error is 26% (0.08 eV), more often too high than too low, which misses our mark of 20%. Between cases that share an adatom or a substrate and differ by over 0.1 eV, it has the right order in 169 of 186 pairs, with a mean error of 47% of the mean difference. The measurements have errors too, and those of different laboratories sometimes differ severalfold. Only 9 of them aren't on metals (Ge(001), Si(001), TiO2(110), graphene), and there the median error is 31% (0.09 eV), or 26% in PBEsol.", "Against 26 measured adsorption energies of metal atoms, nearly all on metals, r²SCAN+rVV10's median error is 26% (0.53 eV; always guessing the measured median gives 15%), and it binds too strongly in 21. That misses our mark of 10%.", "A harder search from other starts, begun on another potential, was made for 10 random cases of this sort. It changed 1 of 8 barriers by over 0.03 eV (+0.03 eV), and 1 more had a value in only one of the searches. Rearranged structures are only met by chance, and it met one over 0.1 eV below the usual search's lowest in none of those cases. In one its lowest site was 0.4 eV (15%) higher.", "In 5 random cases on sheets, a wider cell changed barriers by a mean of 0.01 eV (2% of their mean size) and at most 0.02 eV, and adsorption energies by a mean of 0.03 eV (1% of their mean size) and at most 0.08 eV. In 1 case the larger cell gave no barrier."], "meanings": "An adsorption energy is from the clean slab and the free atom, and is negative where the atom binds. A barrier for hopping is the highest saddle on the lowest route that was found from the adatom's lowest site to a copy of it, less that site's energy. A structure counts as rearranged, and not as a site, if an atom of the slab has left its place, or if the adatom lies over 2 Å below where it would touch the slab from above (by covalent radii).", "energies_eV": {"barrier for hopping, in the easiest direction": {"r²SCAN+rVV10": 0.1, "rev-vdW-DF2": 0.041, "PBEsol": 0.049, "HSE06": 0.028}, "adsorption energy": {"r²SCAN+rVV10": -0.567, "rev-vdW-DF2": -0.403, "PBEsol": -0.444, "HSE06+D3(BJ)": -0.337}}, "agreement_between_methods": ["The barrier for hopping spans 0.072 eV among these 4 methods, or 132% of their mean size.", "The adsorption energy spans 0.230 eV among these 4 methods, or 53% of their mean size.", "They agree on the sign of each energy that more than one of them gives."], "rates_per_second": {"about": "At 25, 100, 250 and 400 °C, for crossing one copy of that saddle from the site that its barrier counts from, by transition-state theory with no tunnelling or recrossing. Every method takes r²SCAN+rVV10's prefactors, which treat the adatom alone, on a held slab, as a quantum harmonic oscillator. The prefactors haven't been checked against measurements, and an error of 0.1 eV in a barrier changes a rate 49-fold at 25 °C and 5.6-fold at 400 °C.", "hopping, in the easiest direction": {"prefactor": "1.2e12, 1.2e12, 1.2e12, 1.2e12 (from vibrations of 0.6, 0.6 and 2.0 THz at the site, and 0.4 and 1.7 THz across the saddle)", "note": "The barrier is under 3 kT from 25 °C in rev-vdW-DF2, PBEsol and HSE06, and from 250 °C in r²SCAN+rVV10. The motion is then no longer by separate hops, and the rate is only a scale.", "r²SCAN+rVV10": "2.5e10, 5.6e10, 1.4e11, 2.2e11", "rev-vdW-DF2": "2.5e11, 3.5e11, 5.0e11, 6.2e11", "PBEsol": "1.9e11, 2.7e11, 4.2e11, 5.4e11", "HSE06": "4.2e11, 5.2e11, 6.7e11, 7.7e11", "fastest_over_slowest": "16, 9.4, 4.9, 3.5"}}, "routes_in_r²SCAN+rVV10": {"barrier for hopping, in the easiest direction": "Routes of this height span the whole plane. On the corrected potential one of them has 1 move, of 2.5 Å, and advances by (2.5, 0.0) Å."}, "sites_and_saddles_in_r²SCAN+rVV10": {"lowest site": {"place": "the site above N", "nearest_neighbours_A": "1 N at 2.39, 3 B at 2.82", "height_over_the_clean_slab's_outermost_atom_A": 2.42, "most_displaced_atom_of_the_slab": "N, by 0.03 Å", "adatom's_Bader_charge_e": -0.11, "adatom's_Hirshfeld_moment_muB": 0.81, "cell's_moment_muB": 1.0, "highest_filled_and_lowest_empty_level_at_the_sampled_k_points_from_the_vacuum_eV": {"r²SCAN+rVV10": [-5.44, -4.02], "HSE06+D3(BJ)": [-5.41, -3.54]}, "atoms_around_the_adatom_A": "Au 0.00 0.00 0.00; N -0.01 0.00 -2.39; B 1.28 -0.74 -2.40; B -0.01 1.49 -2.40; B -1.29 -0.74 -2.40; N 2.54 0.00 -2.43; N 1.26 -2.20 -2.43; N 1.26 2.20 -2.43; N -1.28 -2.20 -2.43; N -1.28 2.20 -2.42; N -2.55 0.00 -2.42; B 2.53 1.47 -2.42; B -0.01 -2.93 -2.42; B -2.55 1.47 -2.42"}, "saddle of the hop": {"energy_over_the_lowest_site_eV": 0.1, "place": "the site above B", "nearest_neighbours_A": "1 B at 2.44", "height_over_the_clean_slab's_outermost_atom_A": 2.49, "most_displaced_atom_of_the_slab": "B, by 0.06 Å", "adatom's_Bader_charge_e": -0.06, "adatom's_Hirshfeld_moment_muB": 0.8, "cell's_moment_muB": 1.0, "highest_filled_and_lowest_empty_level_at_the_sampled_k_points_from_the_vacuum_eV": {"r²SCAN+rVV10": [-5.67, -4.56], "HSE06+D3(BJ)": [-5.68, -4.06]}, "adatom's_rough_share_of_the_motion_along_the_path": 0.97, "atoms_around_the_adatom_A": "Au 0.00 0.00 0.00; B -0.08 -0.15 -2.43; N 1.20 0.59 -2.49; N -1.35 0.59 -2.50; N -0.08 -1.62 -2.50; B 1.19 2.06 -2.49; B -1.35 2.06 -2.49; B 2.47 -0.15 -2.49; B -2.62 -0.15 -2.49; B 1.19 -2.35 -2.49; B -1.35 -2.35 -2.49; N -0.08 2.78 -2.50; N 2.46 -1.61 -2.49; N -2.61 -1.61 -2.49"}}, "clean_surface": {"band_edges_on_a_Γ_centred_3x3_mesh_from_the_vacuum_eV": {"r²SCAN+rVV10": [-6.1, -0.86], "HSE06+D3(BJ)": [-6.63, -0.92]}, "the_same_at_the_k_points_of_the_adatom's_runs,_which_can_miss_the_edges": {"r²SCAN+rVV10": [-6.28, -0.86], "HSE06+D3(BJ)": [-6.82, -0.92]}}, "free_atom": {"moment_muB": {"r²SCAN+rVV10": 1.0, "rev-vdW-DF2": 1.0, "PBEsol": 1.0, "HSE06+D3(BJ)": 1.0}}, "run_times": ["r²SCAN+rVV10 scan of a sheet's lattice constant in the DFT code (2 atoms): 7 s on 8 vCPUs (AMD EPYC).", "r²SCAN+rVV10 relaxation of a clean slab (50 atoms): 41 s on 16 vCPUs (AMD EPYC).", "search for sites and paths on the learned potential PET-MAD-S v1.6.0 (51 atoms): 95 s on 8 vCPUs (AMD EPYC).", "r²SCAN+rVV10 single points that steer the search in the DFT code, 6 runs (51 atoms): 9 to 13 s each on one H100.", "search for sites and paths on the learned potential PET-OMAD-S v1.0.0, corrected to the DFT points so far, 4 runs (51 atoms): 55 to 168 s each on 8 vCPUs (AMD EPYC, Intel Xeon).", "r²SCAN+rVV10 points that settle a minimum, and its search for lower states, in the DFT code, 2 runs (51 atoms): 22 to 23 s each on one H100.", "r²SCAN+rVV10 points that settle a saddle, and its search for lower states, in the DFT code (51 atoms): 40 s on one H100.", "r²SCAN+rVV10 single point of a clean slab, with the search for lower states, in the DFT code (50 atoms): 85 s on 16 vCPUs (Intel Xeon).", "r²SCAN+rVV10 states of a free atom in the DFT code (1 atoms): 33 s on 8 vCPUs (AMD EPYC).", "r²SCAN+rVV10 single point of a clean slab, for its band edges, in the DFT code (50 atoms): 13 s on one H100.", "r²SCAN+rVV10 single points for the adatom's vibrations in the DFT code, 2 runs (51 atoms): 17 to 26 s each on one H100.", "rev-vdW-DF2 scan of a sheet's lattice constant in the DFT code (2 atoms): 8 s on 8 vCPUs (AMD EPYC).", "rev-vdW-DF2 relaxation of a clean slab, 2 runs (50 atoms): 16 to 57 s each on 16 vCPUs (AMD EPYC 9755, Intel Xeon 6975P-C).", "rev-vdW-DF2 single point of a clean slab, with the search for lower states, in the DFT code (50 atoms): 41 s on 16 vCPUs (Intel Xeon).", "rev-vdW-DF2 states of a free atom in the DFT code (1 atoms): 26 s on 8 vCPUs (AMD EPYC).", "rev-vdW-DF2 points that settle a minimum, and its search for lower states, in the DFT code (51 atoms): 21 s on one H100.", "rev-vdW-DF2 points that settle a saddle, and its search for lower states, in the DFT code (51 atoms): 29 s on one H100.", "PBEsol scan of a sheet's lattice constant in the DFT code (2 atoms): 7 s on 8 vCPUs (AMD EPYC).", "PBEsol relaxation of a clean slab, 2 runs (50 atoms): 7 to 58 s each on 16 vCPUs (AMD EPYC 9755).", "PBEsol single point of a clean slab, with the search for lower states, in the DFT code (50 atoms): 41 s on 16 vCPUs (Intel Xeon).", "PBEsol states of a free atom in the DFT code (1 atoms): 11 s on 8 vCPUs (AMD EPYC).", "PBEsol points that settle a minimum, and its search for lower states, in the DFT code (51 atoms): 20 s on one H100.", "PBEsol points that settle a saddle, and its search for lower states, in the DFT code (51 atoms): 42 s on one H100.", "HSE06+D3(BJ) single point of a clean slab, with the search for lower states, in the DFT code (50 atoms): 25 s on one H100.", "HSE06+D3(BJ) states of a free atom in the DFT code (1 atoms): 36 s on 8 vCPUs (AMD EPYC).", "HSE06+D3(BJ) single point of a clean slab, for its band edges, in the DFT code (50 atoms): 9 s on one H100.", "HSE06+D3(BJ) single points, with the search for lower states, in the DFT code (51 atoms): 28 s on one H100."]}